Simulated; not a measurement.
{"material": "amorphous Ni₇₀Si₃₀", "nominal_atomic_percent": {"Ni": 70.0, "Si": 30.0}, "how_its_cells_were_made": "The learned potential PET-MAD-S 1.6 cooled 6 melts of about 100 atoms (starting temperature 1700 to 2000 K) at 19 to 60 K/ps, with its pressure corrected to DFT's, to 45% of their starting temperature, and then to 300 K in a few ps. VASP, in r²SCAN at one k-point, without spin, then relaxed each glass's atoms and volume at 0 K. So fast a quench leaves more disorder than a real glass has, and the composition may really crystallise or unmix.", "cells": 6, "density": {"method": "The volume that VASP's r²SCAN gave after the learned potential's quench.", "known_error": "Against 31 measured amorphous metals it was 3% high on average, and its root-mean-square error in a change was 9%.", "g_per_cm3": 7.54}, "resistivity": {"method": "Calculated by the Kubo–Greenwood formula, in r²SCAN without spin, by our plane-wave PAW DFT code, at 500 eV on a shifted 3×3×3 mesh. The formula's delta function is broadened to a half-width of 0.1 eV at 1/e of its height. The cells' conductivities are averaged over the axes and then over the cells. The structure is VASP's relaxed one, with no thermal motion, so the temperature enters only by the Fermi function. Spin–orbit coupling, localisation beyond the cell, and a real sample's impurities, voids and surfaces are left out.", "known_error": "It narrowly missed our bar on 93 measured amorphous metals with under 40% of Mn, Fe and Co. It was about 10% low on average, and the root-mean-square error of the logarithm was 26% (32% among films), against 53% for one constant. By a split made afterwards, the 71 that are based on transition metals give 21% against 28%, with 83% of clearly different pairs in the right order, where our bar is 85%. All ten that measure over 300 µΩ cm came out at 0.4 to 0.7 of that. Only one of the 93 held nitrogen, and none was a boride or phosphide of an early transition metal.", "numerical_tests": "In tests on other cells, a 4×4×4 mesh moved seven resistivities by −2 to +7%. In PBEsol, 200 atoms moved three glasses' by about 1%, and raised a better conductor's by 19%. Our own sum on VASP's matrix elements agreed within 3% in three cells, in r²SCAN and PBEsol.", "cautions": ["Some of these results are doubtful; see the notes after them."], "at_300_k_microohm_cm": 120.0, "its_standard_error_over_the_cells": 4.0, "by_cell_microohm_cm": {"1": 113.0, "2": 127.0, "3": 113.0, "4": 135.0, "5": 119.0, "6": 117.0}, "at_other_broadenings_microohm_cm": {"0.05 eV": 122.0, "0.2 eV": 124.0, "0.4 eV": 138.0}, "notes_on_the_results": {"cautions": ["In cell 3, the program found no broadening at which the conductivity is level at 300 K.", "Among the checked alloys that were calculated at 100 to 200 µΩ cm, one constant did as well as this method (22%), so a small difference from another such alloy may not be real."]}}, "thermal_conductivity": {"method": "The electrons' part is from the same Kubo–Greenwood sums, in r²SCAN without spin, by our plane-wave PAW DFT code. The vibrations' part is by the harmonic theory of Allen and Feldman, in r²SCAN without spin, by our plane-wave PAW DFT code. That relaxed the atoms of cells 1 and 2 again, and found the force constants by perturbation theory, at 500 eV and Γ with the levels smeared by 0.2 eV. They were interpolated to 4×4×4 wavevectors, and the theory's delta function was given a standard deviation of 0.71 meV. The structure is frozen at every temperature. Anharmonicity and the long free paths of sound waves are left out.", "known_error": "It failed our check on 17 totals from laboratories, with a root-mean-square error of the logarithm of 44%, against 42% for a guess from one resistivity for all. Without one paper's three Fe–Sn films, whose values are indirect, those are 27 and 39%. By a split made afterwards, the seven non-magnetic ones, all bulk glasses of Zr or Pd, give 9 and 15%, but are too few to judge by. The electrons' part has the resistivity's error. In five non-magnetic glasses the vibrations' part was 0.4 to 0.8 of what the measured total leaves after the Wiedemann–Franz law. Only room temperature was compared.", "total_at_300_k_w_per_m_k": 6.99, "electrons_part_at_300_k_w_per_m_k": 6.13, "their_lorenz_number_v2_per_k2": 2.45e-08, "vibrations_part_at_300_k_w_per_m_k": 0.87, "total_by_temperature_w_per_m_k": {"100 K": 2.63, "150 K": 3.8, "200 K": 4.89, "250 K": 5.95, "300 K": 6.99, "400 K": 9.06, "500 K": 11.1, "600 K": 13.1}}, "thermopower": {"method": "The same Kubo–Greenwood sums, in r²SCAN without spin, by our plane-wave PAW DFT code.", "known_error": "It isn't converged in the mesh or the broadening, and halving or doubling that flipped its sign in about a third of 270 alloys. In three papers' nine glasses, eight of them based on Ca or Ga, its sign was right, and its root-mean-square error was 4 µV/K, against 6 for guessing zero. It didn't follow their changes with composition.", "at_300_k_microvolt_per_k": 5.2, "its_standard_error_over_the_cells": 2.0, "at_other_broadenings_microvolt_per_k": {"0.05 eV": 5.2, "0.2 eV": 2.6}}, "density_of_states": {"method": "Our sums over the same levels, in r²SCAN without spin, by our plane-wave PAW DFT code, each broadened by exp(−x²/s²) with s = 0.15 eV, and counting both spins.", "known_error": "It wasn't checked against measurements. A measured Sommerfeld coefficient is larger than the bare one, by the electrons' coupling to vibrations and spins.", "at_the_fermi_level_per_ev_and_atom": 0.56, "bare_sommerfeld_coefficient_mj_per_k2_and_mole_of_atoms": 1.3, "by_depth_below_the_fermi_level_per_ev_and_atom": {"0.5 eV": 1.14, "1 eV": 1.93, "1.5 eV": 2.05, "2 eV": 1.67, "2.5 eV": 1.62, "3 eV": 1.73, "3.5 eV": 1.31, "4 eV": 0.82, "4.5 eV": 0.71, "5 eV": 0.5, "5.5 eV": 0.38, "6 eV": 0.33, "6.5 eV": 0.3, "7 eV": 0.26, "7.5 eV": 0.09, "8 eV": 0.0}}, "thermodynamics": {"method": "Our harmonic sums over the modes of cells 1 and 2, in r²SCAN without spin, by our plane-wave PAW DFT code, at constant volume and with no part for electrons or spins.", "known_error": "They weren't checked against measurements. They leave out anharmonicity, expansion, the glass transition and the configurational entropy.", "heat_capacity_j_per_g_k": {"100 K": 0.24, "150 K": 0.338, "200 K": 0.394, "250 K": 0.428, "300 K": 0.448, "400 K": 0.471, "500 K": 0.482, "600 K": 0.489}, "vibrational_entropy_at_300_k_j_per_k_and_mole_of_atoms": 27.0, "zero_point_energy_mev_per_atom": 43.0}, "notes_on_the_results": {"remarks": ["1 of the 6 melts showed Bragg peaks at first, and ended amorphous only when cooled again, faster."]}, "run_times": ["r²SCAN ground state and Kubo–Greenwood sums in our DFT code, 6 runs (100 atoms): 146 to 171 s each on 16 vCPUs (AMD EPYC).", "r²SCAN relaxation, perturbation theory and Allen–Feldman sums in our DFT code, 2 runs (100 atoms): 582 to 662 s each on 16 vCPUs (AMD EPYC)."]}